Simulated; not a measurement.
{"material": "CuPd(110) on B-ended W₂B(001) (CuAl₂ structure)", "family": "metal films on borides", "design": {"metal": "CuPd(110)", "substrate": "W2B(001):B"}, "interface": "CuPd(110) on B-ended W₂B(001) (CuAl₂ structure)", "metal_structure": "caesium chloride", "model": "A clean film on a clean face, at 0 K. It is strained to a common cell with at least six of its atoms to a layer, and never to a smaller one or a multiple of that, even where the two lattices match, so it usually meets the face at many different sites. The work of adhesion is the work to part them, or twice the metal's surface energy if that is less. The contact angle follows from it by the Young–Dupré equation.", "method": "r²SCAN+rVV10 with PAW at 450 eV, in the DFT code. The learned potential PET-MAD searched for the face's reconstruction and the film's placing, and DFT relaxed the lowest that it found, with the ceramic's lower half held and the film's outer layers rigid. There is no dipole correction. Each material's crystal and surface energy, and an insulator's band edges, were calculated once beforehand, and aren't among this design's timed runs.", "check_against_measurements": {"summary": "The work of adhesion was compared with published wetting, mostly read at second hand (Samsonov 1973, Passerone 2006 and 2007, and others). Nearly all is of liquid drops, whose works were divided by 0.78, the median ratio of the liquids' measured tensions to the calculated surface energies. On 18 pairs, changes were 1.21 J/m² off, against 1.36 for predicting none. All 18 were calculated to wet fully, though 13 were measured at over 90°, perhaps on oxidised faces. Each value is then twice the metal's surface energy, whatever the substrate. With one disputed pair, Cu on TiB₂, the method is no better than predicting no change. The height is unchecked. Those pairs are all on TiB₂, ZrB₂ and HfB₂, so the other borides are unchecked, as are films of Sb, Bi and compounds.", "properties": {"work of adhesion": {"bar": "missed, with an error in a change of 1.21 J/m² where at most 0.45 was allowed, and 55% of signs right where 80% were needed", "least_change_taken_as_resolved": "1.3 J/m²"}}}, "known_limit": "The work to part is the strained film's, while the metal's surface energy is the unstrained one. The contact angle, the cap on the work of adhesion and any interface energy therefore mix the two, and may be biased where the strain changes the film's area by over 5%, as it does in this cell. The size of that bias wasn't calculated.", "warnings": ["This face's ending names its highest atoms, or an ionic crystal's highest cation, which needn't make up its whole outer plane.", "The film is perfectly ordered, and none of its elements is let gather at a face. Its contact angle is only formal."], "work_of_adhesion_J_per_m2": 3.76, "work_to_part_J_per_m2": 3.76, "work_to_part_before_sides_relax_J_per_m2": 4.05, "work_to_part_by_PET_MAD_J_per_m2": 3.2, "contact_angle_degrees": 22, "metal_surface_energy_J_per_m2": 1.95, "ceramic_surface_energy_mean_of_both_faces_J_per_m2": 3.58, "first_layer_above_highest_ceramic_atom_angstrom": 1.59, "first_layer_to_nearest_ceramic_atom": {"Cu–W": {"least_angstrom": 2.65, "mean_angstrom": 2.77}, "Cu–B": {"least_angstrom": 1.98, "mean_angstrom": 2.28}, "Pd–W": {"least_angstrom": 2.67, "mean_angstrom": 2.72}, "Pd–B": {"least_angstrom": 2.16, "mean_angstrom": 2.3}}, "in_the_top_angstrom_of_a_cell_of_the_bare_face": "2 B and 4 W", "area_angstrom2": 92.4, "film_principal_strains": [-0.0075, -0.0642], "angle_as_laid_between_film_shortest_in_plane_bond_and_face_shortest_repeat_degrees": 33.7, "k_mesh": [5, 2, 1], "crystals": ["W₂B is indexed in I4/mcm, with a = 5.551 Å, c = 4.748 Å, as DFT relaxed it. It started from the Crystallography Open Database's entry 1511333, which PET-MAD relaxed first.", "CuPd is indexed in Pm-3m, with a = 2.966 Å, as DFT relaxed it. It started from the Crystallography Open Database's entry 9008813, which PET-MAD relaxed first."], "structure_relaxed_by_PET_MAD": {"cell_angstrom": [[5.551, 0.0, 0.0], [0.0, 16.652, 0.0], [0.0, 0.0, 27.042]], "elements": ["W", "W", "W", "W", "W", "W", "W", "W", "W", "W", "W", "W", "B", "B", "B", "B", "B", "B", "W", "W", "W", "W", "W", "W", "W", "W", "W", "W", "W", "W", "B", "B", "B", "B", "B", "B", "W", "W", "W", "W", "W", "W", "W", "W", "W", "W", "W", "W", "B", "B", "B", "B", "B", "B", "W", "W", "W", "W", "W", "W", "W", "W", "W", "W", "W", "W", "B", "B", "B", "B", "B", "B", "Pd", "Pd", "Pd", "Pd", "Pd", "Pd", "Pd", "Pd", "Cu", "Cu", "Cu", "Cu", "Cu", "Cu", "Cu", "Cu", "Pd", "Pd", "Pd", "Pd", "Pd", "Pd", "Pd", "Pd", "Cu", "Cu", "Cu", "Cu", "Cu", "Cu", "Cu", "Cu", "Pd", "Pd", "Pd", "Pd", "Pd", "Pd", "Pd", "Pd", "Cu", "Cu", "Cu", "Cu", "Cu", "Cu", "Cu", "Cu", "Pd", "Pd", "Pd", "Pd", "Pd", "Pd", "Pd", "Pd", "Cu", "Cu", "Cu", "Cu", "Cu", "Cu", "Cu", "Cu"], "positions_angstrom": [[4.522, 1.905, 5.502], [4.522, 7.456, 5.502], [4.522, 13.006, 5.502], [1.036, 3.651, 5.5], [1.036, 9.202, 5.5], [1.036, 14.753, 5.5], [1.902, 1.037, 5.5], [1.902, 6.588, 5.5], [1.902, 12.139, 5.5], [3.643, 4.522, 5.502], [3.643, 10.073, 5.502], [3.643, 15.624, 5.502], [2.777, 2.777, 6.728], [2.777, 8.328, 6.728], [2.777, 13.878, 6.728], [0.0, 0.002, 6.361], [0.0, 5.552, 6.361], [0.0, 11.103, 6.361], [1.798, 4.615, 7.799], [1.798, 10.165, 7.799], [1.798, 15.716, 7.799], [3.756, 0.938, 7.797], [3.756, 6.488, 7.797], [3.756, 12.039, 7.797], [4.614, 3.754, 7.798], [4.614, 9.304, 7.798], [4.614, 14.855, 7.798], [0.937, 1.797, 7.798], [0.937, 7.348, 7.798], [0.937, 12.899, 7.798], [0.0, 0.0, 9.002], [0.0, 5.551, 9.002], [0.0, 11.102, 9.002], [2.775, 2.775, 9.002], [2.775, 8.326, 9.002], [2.775, 13.877, 9.002], [4.589, 1.844, 10.182], [4.616, 7.37, 10.214], [4.602, 12.946, 10.223], [0.93, 3.733, 10.213], [0.958, 9.26, 10.182], [0.945, 14.809, 10.221], [1.823, 0.942, 10.181], [1.836, 6.493, 10.219], [1.851, 12.068, 10.215], [3.714, 4.615, 10.222], [3.728, 10.165, 10.183], [3.7, 15.691, 10.217], [2.745, 2.778, 11.389], [2.805, 8.327, 11.393], [2.774, 13.878, 11.493], [-0.03, 0.0, 11.377], [0.0, 5.552, 11.475], [0.03, 11.103, 11.376], [1.829, 4.589, 12.6], [1.944, 10.222, 12.462], [1.742, 15.702, 12.614], [3.604, 0.885, 12.458], [3.718, 6.515, 12.601], [3.806, 12.057, 12.616], [4.521, 3.732, 12.612], [4.722, 9.212, 12.46], [4.607, 14.844, 12.602], [0.829, 1.893, 12.462], [1.027, 7.374, 12.614], [0.941, 12.914, 12.602], [-0.078, 0.115, 13.338], [-0.004, 5.551, 13.422], [0.076, 10.987, 13.342], [2.698, 2.663, 13.339], [2.849, 8.441, 13.334], [2.772, 13.878, 13.42], [6.927, 22.376, 15.104], [7.119, 17.862, 14.951], [6.943, 14.052, 15.104], [6.747, 26.191, 14.949], [4.176, 22.055, 15.116], [4.344, 18.245, 14.937], [4.141, 13.729, 15.114], [3.973, 26.568, 14.939], [5.229, 24.288, 14.876], [5.868, 20.145, 14.876], [5.49, 15.962, 15.156], [5.596, 11.825, 15.147], [8.377, 24.287, 15.151], [8.269, 20.152, 15.146], [8.643, 15.962, 14.87], [7.999, 11.819, 14.875], [6.886, 24.266, 17.242], [6.933, 20.07, 17.274], [6.978, 15.94, 17.245], [6.932, 11.745, 17.274], [4.158, 24.246, 17.279], [4.203, 20.082, 17.239], [4.155, 15.919, 17.278], [4.11, 11.755, 17.238], [5.556, 22.16, 17.293], [5.579, 17.982, 17.194], [5.552, 13.835, 17.271], [5.489, 26.344, 17.198], [8.311, 22.161, 17.272], [8.376, 18.018, 17.196], [8.308, 13.834, 17.293], [8.282, 26.308, 17.192], [6.933, 22.257, 19.445], [6.933, 18.094, 19.445], [6.933, 13.931, 19.445], [6.933, 26.42, 19.445], [4.158, 22.257, 19.445], [4.158, 18.094, 19.445], [4.158, 13.931, 19.445], [4.158, 26.42, 19.445], [5.545, 24.339, 19.445], [5.545, 20.176, 19.445], [5.545, 16.013, 19.445], [5.545, 11.849, 19.445], [8.321, 24.339, 19.445], [8.321, 20.176, 19.445], [8.321, 16.013, 19.445], [8.321, 11.849, 19.445], [6.933, 24.339, 21.542], [6.933, 20.176, 21.542], [6.933, 16.013, 21.542], [6.933, 11.849, 21.542], [4.158, 24.339, 21.542], [4.158, 20.176, 21.542], [4.158, 16.013, 21.542], [4.158, 11.849, 21.542], [5.545, 22.257, 21.542], [5.545, 18.094, 21.542], [5.545, 13.931, 21.542], [5.545, 26.42, 21.542], [8.321, 22.257, 21.542], [8.321, 18.094, 21.542], [8.321, 13.931, 21.542], [8.321, 26.42, 21.542]]}, "structure_relaxed_by_DFT": {"cell_angstrom": [[5.551, 0.0, 0.0], [0.0, 16.652, 0.0], [0.0, 0.0, 27.042]], "elements": ["W", "W", "W", "W", "W", "W", "W", "W", "W", "W", "W", "W", "B", "B", "B", "B", "B", "B", "W", "W", "W", "W", "W", "W", "W", "W", "W", "W", "W", "W", "B", "B", "B", "B", "B", "B", "W", "W", "W", "W", "W", "W", "W", "W", "W", "W", "W", "W", "B", "B", "B", "B", "B", "B", "W", "W", "W", "W", "W", "W", "W", "W", "W", "W", "W", "W", "B", "B", "B", "B", "B", "B", "Pd", "Pd", "Pd", "Pd", "Pd", "Pd", "Pd", "Pd", "Cu", "Cu", "Cu", "Cu", "Cu", "Cu", "Cu", "Cu", "Pd", "Pd", "Pd", "Pd", "Pd", "Pd", "Pd", "Pd", "Cu", "Cu", "Cu", "Cu", "Cu", "Cu", "Cu", "Cu", "Pd", "Pd", "Pd", "Pd", "Pd", "Pd", "Pd", "Pd", "Cu", "Cu", "Cu", "Cu", "Cu", "Cu", "Cu", "Cu", "Pd", "Pd", "Pd", "Pd", "Pd", "Pd", "Pd", "Pd", "Cu", "Cu", "Cu", "Cu", "Cu", "Cu", "Cu", "Cu"], "positions_angstrom": [[4.522, 1.905, 5.502], [4.522, 7.456, 5.502], [4.522, 13.006, 5.502], [1.036, 3.651, 5.5], [1.036, 9.202, 5.5], [1.036, 14.753, 5.5], [1.902, 1.037, 5.5], [1.902, 6.588, 5.5], [1.902, 12.139, 5.5], [3.643, 4.522, 5.502], [3.643, 10.073, 5.502], [3.643, 15.624, 5.502], [2.777, 2.777, 6.728], [2.777, 8.328, 6.728], [2.777, 13.878, 6.728], [0.0, 0.002, 6.361], [0.0, 5.552, 6.361], [0.0, 11.103, 6.361], [1.798, 4.615, 7.799], [1.798, 10.165, 7.799], [1.798, 15.716, 7.799], [3.756, 0.938, 7.797], [3.756, 6.488, 7.797], [3.756, 12.039, 7.797], [4.614, 3.754, 7.798], [4.614, 9.304, 7.798], [4.614, 14.855, 7.798], [0.937, 1.797, 7.798], [0.937, 7.348, 7.798], [0.937, 12.899, 7.798], [0.0, 0.0, 9.002], [0.0, 5.551, 9.002], [0.0, 11.102, 9.002], [2.775, 2.775, 9.002], [2.775, 8.326, 9.002], [2.775, 13.877, 9.002], [4.587, 1.845, 10.16], [4.617, 7.365, 10.198], [4.6, 12.935, 10.21], [0.933, 3.738, 10.199], [0.964, 9.258, 10.161], [0.951, 14.82, 10.211], [1.816, 0.942, 10.162], [1.83, 6.5, 10.214], [1.849, 12.07, 10.198], [3.72, 4.603, 10.213], [3.734, 10.162, 10.16], [3.702, 15.685, 10.197], [2.754, 2.774, 11.368], [2.797, 8.33, 11.368], [2.776, 13.878, 11.492], [-0.022, 0.002, 11.35], [-0.0, 5.552, 11.479], [0.022, 11.102, 11.35], [1.836, 4.574, 12.589], [1.934, 10.227, 12.437], [1.75, 15.698, 12.604], [3.616, 0.878, 12.434], [3.714, 6.53, 12.59], [3.802, 12.06, 12.606], [4.522, 3.734, 12.608], [4.708, 9.205, 12.434], [4.61, 14.852, 12.59], [0.843, 1.899, 12.437], [1.026, 7.372, 12.607], [0.94, 12.904, 12.587], [-0.072, 0.122, 13.306], [-0.001, 5.552, 13.403], [0.071, 10.982, 13.311], [2.703, 2.652, 13.319], [2.848, 8.452, 13.313], [2.774, 13.878, 13.405], [6.933, 22.384, 15.056], [7.103, 17.88, 14.927], [6.932, 14.06, 15.054], [6.762, 26.206, 14.922], [4.168, 22.057, 15.067], [4.329, 18.239, 14.905], [4.148, 13.732, 15.07], [3.984, 26.563, 14.906], [5.25, 24.296, 14.895], [5.845, 20.146, 14.896], [5.475, 15.969, 15.12], [5.606, 11.826, 15.112], [8.388, 24.292, 15.123], [8.258, 20.153, 15.116], [8.614, 15.97, 14.897], [8.021, 11.822, 14.891], [6.889, 24.297, 17.185], [6.94, 20.1, 17.241], [6.976, 15.971, 17.184], [6.925, 11.773, 17.238], [4.153, 24.272, 17.245], [4.202, 20.116, 17.182], [4.162, 15.946, 17.245], [4.113, 11.79, 17.18], [5.558, 22.195, 17.24], [5.578, 18.02, 17.156], [5.555, 13.868, 17.235], [5.486, 26.371, 17.155], [8.311, 22.195, 17.234], [8.38, 18.045, 17.157], [8.306, 13.869, 17.24], [8.287, 26.346, 17.157], [6.933, 22.237, 19.391], [6.933, 18.074, 19.391], [6.933, 13.911, 19.391], [6.933, 26.4, 19.391], [4.158, 22.237, 19.391], [4.158, 18.074, 19.391], [4.158, 13.911, 19.391], [4.158, 26.4, 19.391], [5.546, 24.319, 19.391], [5.546, 20.156, 19.391], [5.546, 15.993, 19.391], [5.546, 11.829, 19.391], [8.321, 24.319, 19.391], [8.321, 20.156, 19.391], [8.321, 15.993, 19.391], [8.321, 11.829, 19.391], [6.933, 24.319, 21.488], [6.933, 20.156, 21.488], [6.933, 15.993, 21.488], [6.933, 11.829, 21.488], [4.158, 24.319, 21.488], [4.158, 20.156, 21.488], [4.158, 15.993, 21.488], [4.158, 11.829, 21.488], [5.546, 22.237, 21.488], [5.546, 18.074, 21.488], [5.546, 13.911, 21.488], [5.546, 26.4, 21.488], [8.321, 22.237, 21.488], [8.321, 18.074, 21.488], [8.321, 13.911, 21.488], [8.321, 26.4, 21.488]]}, "run_times": ["search of a film's placings with PET-MAD (136 atoms): 61 s on 16 vCPUs (Intel Xeon).", "r²SCAN+rVV10 relaxation of a slab, 5 runs (64 to 136 atoms): 122 to 406 s each on 16 vCPUs (AMD EPYC, Intel Xeon)."]}